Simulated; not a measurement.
{"step": "TiBr3* → TiBr2* + Br*", "face": "C54-TiSi₂(131)", "about": "Part of a network of reactions for the thermal atomic layer deposition of TiSi2 on itself. The slab was cut from the crystal at rev-vdW-DF2's lattice (a = 4.805, b = 8.267, c = 8.541 Å), and is 7.5 Å thick, with its lowest 50% of atoms held and Si and Ti outermost. In rev-vdW-DF2 its surface energy is 10% above that of the lowest face that was tried, (111), at chemical potentials midway between those of the film's equilibria with its two neighbouring solids. In rev-vdW-DF2's tests of this slab with Cl, CO and an adatom, a finer k-mesh than the energies' moved an energy of adsorption by up to 0.01 eV (0.8%), a wider cell (where the site was the same) by 0.008 eV (0.5%), and more held layers by 0.01 eV (0.7%), where the percentages are of those energies' mean size. By rev-vdW-DF2's static energies this ending would take up more Si even at the film's Si-poor limit, so a lone fragment here binds to a face that would probably be partly covered. The film is taken to be this form of the crystal, though it may grow in another, or be amorphous.", "method": "Plane-wave PAW DFT in our DFT code. rev-vdW-DF2 made the structures and vibrations, from starts that learned potentials proposed, and r²SCAN+rVV10, optB88-vdW and RPBE are single points on those structures. optB88-vdW is close kin to rev-vdW-DF2, so their agreement shows little, and RPBE has no dispersion, so it binds large fragments too weakly. A star marks what is adsorbed. Each fragment is alone in its cell on a clean face, where a film that grows is crowded and rough. Energies are electronic, with no zero-point energy unless they say so. The slab is Ti24Si48, with its lowest 36 atoms held, in a cell of 1.11 nm² by 25 Å, with a dipole correction. Its k-mesh is 2×2 shifted for structures and 3×3 shifted for energies, which are extrapolated from a Gaussian smearing of 0.2 eV. Each energy had a search for lower electronic states. rev-vdW-DF2's also tested for a magnet, and the other methods have spin only where it found one. Wavenumbers are with the slab held still, so by the reduced mass the stretch of a bond to one of its atoms is too low, by up to about half where that atom is much the lighter. Reactants and products are each at their lowest found, and apart, from runs that aren't among those timed here. Atoms count as bonded within 1.22 times the sum of their covalent radii plus 0.1 Å, and hollows of different stacking aren't told apart.", "search": "The learned potential PET-MAD began 18 scans and 40 guesses with the bonds half made, and refined the lowest, which it also tried at 24 other places. Another learned potential climbed from 32 copies of the lowest tops. DFT tried 2 of the lowest paths, and a lower one may exist. Moves between sites and conformers are taken to be faster than the step. One calculator jumped between all these structures, which is the likely cause of any warning on its trajectory's energy.", "known_errors": ["Against 15 barriers of small molecules on Ru, Rh, Ir and NiAl, derived from measurements (three are those of functionals that match molecular beams, one of them RPBE), the mean absolute error was 0.41 eV (46% of the mean size) in rev-vdW-DF2, 0.50 (55%) in r²SCAN+rVV10, 0.35 (39%) in optB88-vdW and 0.16 (18%) in RPBE. On average rev-vdW-DF2 put the 7 from the gas 0.56 eV (77%) too low, the 5 splittings on the surface 0.29 eV (31%) too low and the 3 recombinations 0.28 eV (22%) too high. In rev-vdW-DF2, 29 differences between them of over 0.2 eV (0.87 on average) were 58% off, and 86% had the right sign. So rev-vdW-DF2 missed our pass mark (0.2 eV and 25%, with differences under 50% off and 85% right in sign). RPBE met it. Trends between faces are barely tested. No measured case had a halogen, a precursor or a large ligand, or was on Mo or a silicide.", "In all 26 whole reactions that were checked against tabulated enthalpies (of metal halides, carbonyls and RuO₄), all four methods put the way from the gaseous precursor to the film too far uphill, by a mean 1.6 to 1.9 eV a molecule (47% to 57% of the mean size). Their spread doesn't show this error, and how it's shared among the steps is unknown.", "A random 162 steps were searched again on PET-MAD alone, about three times as hard and from another seed. In rev-vdW-DF2 its top was over 0.1 eV lower (about 14% of a typical barrier) in 24, and that much higher in 11. Only 10 of the lower ones were converged saddles that lead to the products, and those were at most 0.5 eV lower.", "As a test of the program alone, VASP made r²SCAN+rVV10 single points on the same structures for 1099 steps of smaller fragments without spin. Its barriers differed from our DFT code's by a mean 0.004 eV (0.6% of their mean size), and by at most 0.03."], "outcome": "The top is a saddle that was converged on DFT's forces, with a negative curvature along its mode. DFT relaxations from its two sides gave the structures before and after it. Those could stop at 0.05 eV/Å, so either may be a shelf and no true minimum.", "top_above_the_reactants_eV": {"rev-vdW-DF2": 0.49, "r²SCAN+rVV10": 0.56, "optB88-vdW": 0.54, "RPBE": 0.62, "range": "0.13 eV, 24% of their mean size (0.07 eV without RPBE)"}, "reaction_energy_eV": {"rev-vdW-DF2": -0.2, "r²SCAN+rVV10": -0.15, "optB88-vdW": -0.21, "RPBE": -0.21, "range": "0.06 eV, 31% of their mean size (0.06 eV without RPBE)", "signs": "agree"}, "rates": {"about": "By transition-state theory, at kT/h over the highest in free energy of the top and the two sides, with no tunnelling, diffusion or count of equivalent paths. Where two fragments meet, a constant is per site, and is to be multiplied by both coverages. The adsorbate's atoms vibrate harmonically on a rigid slab, with imaginary modes and those under 50 cm⁻¹ raised to that, which understates the entropy of what is loosely bound.", "°C": [200, 300, 400], "forward": {"rev-vdW-DF2_zero_point_change_to_the_top_eV": -0.01, "rev-vdW-DF2_prefactor_over_the_top_at_300_°C_per_s": "2.1e+12", "log10_rate_constant_per_s": {"rev-vdW-DF2": [7.2, 8.1, 8.8], "r²SCAN+rVV10": [6.5, 7.5, 8.2], "optB88-vdW": [6.7, 7.7, 8.4], "RPBE": [5.8, 6.9, 7.7], "range": [1.4, 1.2, 1.1], "range_without_RPBE": [0.7, 0.6, 0.6]}}, "backward": {"rev-vdW-DF2_zero_point_change_to_the_top_eV": -0.01, "rev-vdW-DF2_prefactor_over_the_top_at_300_°C_per_s": "1.8e+12", "log10_rate_constant_per_s": {"rev-vdW-DF2": [5.0, 6.3, 7.2], "r²SCAN+rVV10": [4.8, 6.1, 7.0], "optB88-vdW": [4.4, 5.8, 6.7], "RPBE": [3.4, 5.0, 6.1], "range": [1.6, 1.3, 1.1], "range_without_RPBE": [0.6, 0.5, 0.5]}}}, "in_rev-vdW-DF2": {"apart": {"TiBr3*": "Ti to 3 Si and 2 Ti; Br to 1 Ti (×2)", "TiBr2*": "Ti to 3 Si and 2 Ti; Br to 1 Ti (×2)", "Br*": "Br to 1 Ti"}, "along_the_path": {"before": {"eV_against_the_top_on_the_structures_mesh": -0.49, "parting_Ti1–Br4_Å": 2.38, "bonded": "Ti to 3 Si and 2 Ti; Br to 1 Ti (×2)"}, "top": {"eV_against_the_top_on_the_structures_mesh": 0.0, "parting_Ti1–Br4_Å": 3.47, "bonded": "Ti to 3 Si and 2 Ti; Br to 1 Ti (×2); Br to 1 Si and 1 Ti"}, "after": {"eV_against_the_top_on_the_structures_mesh": -0.53, "parting_Ti1–Br4_Å": 5.78, "bonded": "Ti to 3 Si and 2 Ti; Br to 1 Ti (×2); Br to 2 Ti"}}, "at_the_top": {"bonds_to_the_slab_Å": {"Ti1–Si(s)": [2.51, 2.6, 2.71], "Ti1–Ti(s)": [3.04, 3.06], "Br2–Ti(s)": [2.59], "Br3–Ti(s)": [2.59], "Br4–Si(s)": [2.68], "Br4–Ti(s)": [2.75]}, "own_bonds_Å": {"Ti1–Br2": 2.51, "Ti1–Br3": 2.51}, "bader_charge_e": -0.46, "bader_charges_e": {"Ti1": 1.32, "Br2": -0.61, "Br3": -0.6, "Br4": -0.57}, "work_function_eV": {"clean": 4.38, "with_it": 4.57}, "d_band_centre_of_the_bonded_atoms_when_clean_eV": 1.04, "largest_move_of_a_slab_atom_Å": 0.32, "wavenumbers_cm-1": "51i 43 49 61 74 103 113 123 138 161 259 286", "structure_Å": "Ti1 0.00 0.00 1.57; Br2 -1.15 -1.99 2.58; Br3 2.15 0.78 2.59; Br4 -3.07 1.59 1.91; Si(s) 1.02 -1.15 -0.53; Si(s) -1.62 0.02 -0.61; Si(s) -0.05 1.96 0.00; Ti(s) -1.14 -2.36 0.02; Ti(s) 2.52 0.81 0.03; Ti(s) -4.17 1.12 -0.56; Si(s) -2.65 3.12 -0.24"}}, "run_times": ["a search for a fragment's poses with the learned potential PET-MAD (76 atoms): 398 s on 16 vCPUs (AMD EPYC).", "a search for a step's saddles with the learned potential PET-MAD (76 atoms): 408 s on 16 vCPUs (AMD EPYC).", "rev-vdW-DF2 search for a saddle and its ends in our DFT code, with the learned potential PET-MAD choosing the steps (76 atoms): 964 s on 16 vCPUs (Intel Xeon).", "rev-vdW-DF2 relaxation of a slab in our DFT code (72 atoms): 31 s on 16 vCPUs (AMD EPYC).", "rev-vdW-DF2 single point on a slab in our DFT code, with a search for lower electronic states, 3 runs (72 to 76 atoms): 14 to 344 s each on 16 vCPUs (AMD EPYC, Intel Xeon).", "r²SCAN+rVV10 single point on a slab in our DFT code, with a search for lower electronic states, 2 runs (72 to 76 atoms): 102 to 104 s each on 16 vCPUs (AMD EPYC).", "optB88-vdW single point on a slab in our DFT code, with a search for lower electronic states, 2 runs (72 to 76 atoms): 31 to 64 s each on 16 vCPUs (AMD EPYC, Intel Xeon).", "RPBE single point on a slab in our DFT code, with a search for lower electronic states, 2 runs (72 to 76 atoms): 40 to 54 s each on 16 vCPUs (Intel Xeon).", "searches for saddles and their ends with a learned potential, and not DFT (76 atoms): 14 s on one shared H100.", "rev-vdW-DF2 force constants of an adsorbate by finite differences in our DFT code (76 atoms): 417 s on 16 vCPUs (Intel Xeon)."]}